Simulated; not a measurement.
{"formula": "TlCuZrS3", "space_group": "Cmcm", "property": "Seebeck coefficient against doping and temperature", "of": {"carriers": "holes"}, "method": {"name": "Boltzmann equation at a constant relaxation time, on r²SCAN's bands with spin–orbit coupling", "program": "The DFT code and BoltzTraP2 26.3.1", "known_error": "In our tests on 18 doped crystals with gaps under 1 eV in r²SCAN, it missed 76 measured coefficients by 24 μV/K in the median, and nine in ten by under 100. Our checks add no k-points between the lines that a note describes, so a value can occasionally be off by several times what they show, above all where many bands cross near an edge, as in a supercell."}, "notes": ["Each mass is that of one parabolic band with as many holes and the same conductivity or Seebeck coefficient. Those are of the holes alone, and count the undoped crystal's own among them.", "While one sign of carrier conducts, the coefficient depends on how the relaxation time changes with energy, and not on its length. The second set of values has scattering in proportion to the density of states, which in doped crystals missed measurements by more, nearly always falling short, and sometimes had the wrong sign.", "Doping only moves the Fermi level in the static crystal's bands, which is crude at 10²¹ per cm³. Phonon drag and polarons are left out, and whether the crystal can be so doped or so heated isn't calculated.", "The remaining notes are on the crystal's structure and ground state.", "r²SCAN puts Cu's and Ag's filled d levels too high, so such a compound's gap is typically 0.6 to 1.1 eV too narrow, and can close."], "caution": "Some of these results are doubtful; see the notes after them.", "structure": {"cell": {"a": 3.732, "b": 14.228, "c": 9.809}, "sites": [["Tl", "4c", 0, 0.2567, 0.25], ["Cu", "4c", 0, 0.5375, 0.25], ["Zr", "4a", 0, 0, 0], ["S", "4c", 0, 0.9394, 0.25], ["S", "8f", 0, 0.3787, 0.5519]], "relaxed_in": "r²SCAN", "starting_structure": "a calculated one from the Materials Project"}, "values": {"net_doping_per_cm3": [1e+18, 1e+19, 1e+20, 1e+21], "seebeck_coefficient_microvolt_per_K": {"300 K": [543, 345, 151, 38], "600 K": [609, 413, 217, 77], "900 K": [234, 451, 271, 116]}, "seebeck_coefficient_with_scattering_by_density_of_states_microvolt_per_K": {"300 K": [525, 328, 139, -26], "600 K": [585, 387, 190, 0], "900 K": [351, 413, 222, 33]}, "seebeck_coefficient_by_axis_microvolt_per_K": {"a": {"300 K": [542, 344, 150, 24], "600 K": [604, 408, 212, 61], "900 K": [139, 436, 260, 101]}, "b": {"300 K": [462, 265, 101, 222], "600 K": [875, 696, 519, 216], "900 K": [139, 654, 483, 223]}, "c": {"300 K": [546, 348, 154, 51], "600 K": [618, 421, 226, 91], "900 K": [550, 476, 285, 130]}}, "conductivity_over_relaxation_time_1e18_per_ohm_m_s": {"300 K": [0.038, 0.38, 3.6, 24], "600 K": [0.033, 0.33, 3.2, 23], "900 K": [0.066, 0.29, 2.7, 21]}, "conductivity_over_relaxation_time_by_axis_1e18_per_ohm_m_s": {"a": {"300 K": [0.082, 0.82, 7.8, 46], "600 K": [0.071, 0.71, 6.8, 43], "900 K": [0.15, 0.6, 5.6, 38]}, "b": {"300 K": [0.00022, 0.002, 0.011, 2.0], "600 K": [0.0004, 0.004, 0.046, 2.5], "900 K": [0.0035, 0.012, 0.13, 2.7]}, "c": {"300 K": [0.031, 0.31, 3.0, 24], "600 K": [0.029, 0.29, 2.8, 23], "900 K": [0.046, 0.26, 2.5, 21]}}, "undoped_seebeck_coefficient_microvolt_per_K": {"600 K": 11, "900 K": -20}, "undoped_seebeck_coefficient_with_scattering_by_density_of_states_microvolt_per_K": {"600 K": 233, "900 K": 170}, "undoped_seebeck_coefficient_by_axis_microvolt_per_K": {"a": {"600 K": -105, "900 K": -128}, "b": {"600 K": -692, "900 K": -169}, "c": {"600 K": 592, "900 K": 483}}, "undoped_conductivity_over_relaxation_time_1e18_per_ohm_m_s": {"600 K": 0.002, "900 K": 0.059}, "undoped_conductivity_over_relaxation_time_by_axis_1e18_per_ohm_m_s": {"a": {"600 K": 0.0047, "900 K": 0.14}, "b": {"600 K": 0.00011, "900 K": 0.0037}, "c": {"600 K": 0.0011, "900 K": 0.032}}, "undoped_carriers_of_each_sign_per_cm3": {"600 K": 3.1e+16, "900 K": 1.1e+18}, "fermi_level_below_the_valence_band_top_eV": {"300 K": [-0.11, -0.04, 0.03, 0.25], "600 K": [-0.26, -0.14, -0.01, 0.22], "900 K": [-0.39, -0.25, -0.07, 0.19]}, "conductivity_mass_in_electron_masses": {"300 K": [0.75, 0.75, 0.78, 1.2], "600 K": [0.85, 0.85, 0.88, 1.2], "900 K": [0.99, 0.99, 1.0, 1.4]}, "seebeck_mass_in_electron_masses": {"300 K": [1.5, 1.5, 1.3, 1.3], "600 K": [1.2, 1.2, 1.2, 1.3], "900 K": [1.3, 1.3, 1.3, 1.4]}, "highest_power_factor_over_relaxation_time_1e10_W_per_m_K2_s": {"300 K": 8.4, "600 K": 16, "900 K": 28}, "doping_at_that_power_factor_per_cm3": {"300 K": 8e+19, "600 K": 2e+20, "900 K": 1e+21}, "seebeck_coefficient_at_that_power_factor_microvolt_per_K": {"300 K": 170, "600 K": 168, "900 K": 116}, "gap_of_these_bands_eV": 0.88}, "ground_state": {"method": "r²SCAN", "program": "dft", "energy_above_hull_meV_per_atom": 0, "magnetic_order": "none"}, "notes_on_the_results": {"notes": ["The undoped crystal's own electrons and holes change the coefficient by 10 μV/K or more up to 10¹⁹ per cm³ at 900 K, and the second set's often at heavier doping and lower temperature too. Those values hang on the gap, and on giving electrons and holes the same relaxation time. r²SCAN usually makes a gap too narrow.", "The bands have a gap of 0.88 eV, against a gap of 0.89 eV without spin–orbit coupling.", "Within 0.3 eV of their top, the valence bands have maxima at the zone-boundary point k = (0, 1, 0) (one valley), at a point near k = (0, 0.61, 0.14) (one valley, 0.26 eV lower) and at Γ (one valley, 0.27 eV lower). Here k is in the reciprocal axes of the conventional cell. Valleys with a barrier of under 15 meV between them count as one. Where two bands cross, the interpolation can make the crossing look like a valley.", "The sums count the calculated bands' states within 1.2 eV of the band edges, with BoltzTraP2's limit on the Fermi function's argument (fd._FD_XMAX) set to 60. For the second set, our script finds the mean squared velocity at each energy in bins of 0.005 meV, on up to eight randomly shifted k-meshes.", "BoltzTraP2 interpolated the bands from 439 k-points that symmetry leaves distinct, and misses further points near the edges by about 1 meV. The crystal's lattice planes lie up to 9.8 Å apart, so each k-point near a band edge was put on a line of 12 across the zone, at right angles to those planes. As a check, the sums were repeated with lines of half as many, and with a Fourier series that is smoother from one line to the next, each time with other random shifts. That changes the given tables of Seebeck coefficients and conductivities by 5% or less, with a coefficient's size taken as at least 86 μV/K and at most 500.", "The undoped values hang on the gap, and the coefficient above all on the assumption that electrons and holes have the same relaxation time. At 900 K the two sets disagree even in its sign, so the bands alone don't settle it. At 600 K they hold only for a perfect crystal, since a real one's defects can outnumber so few carriers. At 300 K so few carriers cross the gap that they aren't given.", "The values without an axis are for grains of all orientations side by side. It can conduct under 5% as well along b as it does at best, so the coefficient there is of little use, and a few carriers of the other sign can set it.", "The highest power factor is sought among the dopings of 10¹⁷ to 10²¹ per cm³ that give the coefficient the carriers' own sign, and leave the Fermi level within 0.5 eV of the gap. At 900 K it is still rising at one of those limits."]}, "run_times": {"this_property": ["r²SCAN+SOC single point with band energies, 3 runs (12 atoms, 80 k-points): from 16 s (bands at 34 k-points) to 49 s (bands at 79 k-points) on 16 vCPUs (Intel Xeon), summing to 1.8 min.", "r²SCAN+SOC single point with band energies (12 atoms, 80 k-points, bands at 192 k-points): 4.5 min on 16 vCPUs (Intel Xeon).", "BoltzTraP2, band interpolation and Boltzmann transport, 3 runs (12 atoms, 12 bands): from 11 s to 19 s (both of those: 439 irreducible k-points) on 4 vCPUs (AMD EPYC), summing to 41 s.", "BoltzTraP2, band interpolation and search for valleys (12 atoms, 12 bands, 253 irreducible k-points): 2 s on 4 vCPUs (AMD EPYC).", "Together these used 1.7 vCPU-hours."]}}